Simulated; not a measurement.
{"formula": "BaCa2(AsO4)2", "space_group": "R-3", "property": "Seebeck coefficient against doping and temperature", "of": {"carriers": "holes"}, "method": {"name": "Boltzmann equation at a constant relaxation time, on r²SCAN's bands with spin–orbit coupling", "program": "The DFT code and BoltzTraP2 26.3.1", "known_error": "In our only tests with gaps over 1 eV in r²SCAN, on three oxides and TiCoSb, whose gaps reach 2.2 eV, it fell short of all 14 measured coefficients, typically by a third."}, "notes": ["BoltzTraP2 interpolated the bands from 104 k-points that symmetry leaves distinct, and misses further points near the edges by about 2 meV.", "Each mass is that of one parabolic band with as many holes and the same conductivity or Seebeck coefficient.", "The values without an axis are for grains of all orientations side by side.", "While one sign of carrier conducts, the coefficient depends on how the relaxation time changes with energy, and not on its length. The second set of values has scattering in proportion to the density of states, which in doped crystals missed measurements by more, nearly always falling short, and sometimes had the wrong sign.", "Doping only moves the Fermi level in the static crystal's bands, which is crude at 10²¹ per cm³. Phonon drag and polarons are left out, and whether the crystal can be so doped or so heated isn't calculated.", "The remaining notes are on the crystal's structure and ground state.", "The gap in r²SCAN is typically 20 to 30% too narrow, by our tests."], "caution": "Some of these results are doubtful; see the notes after them.", "values": {"net_doping_per_cm3": [1e+18, 1e+19, 1e+20, 1e+21], "seebeck_coefficient_microvolt_per_K": {"300 K": [808, 609, 412, 219], "600 K": [867, 668, 470, 272], "900 K": [901, 703, 504, 306]}, "seebeck_coefficient_with_scattering_by_density_of_states_microvolt_per_K": {"300 K": [726, 528, 332, 150], "600 K": [830, 631, 433, 239], "900 K": [888, 690, 492, 296]}, "seebeck_coefficient_by_axis_microvolt_per_K": {"a": {"300 K": [809, 611, 414, 221], "600 K": [875, 676, 478, 280], "900 K": [912, 714, 516, 318]}, "c": {"300 K": [807, 608, 410, 218], "600 K": [861, 663, 465, 266], "900 K": [892, 694, 496, 297]}}, "conductivity_over_relaxation_time_1e18_per_ohm_m_s": {"300 K": [0.0033, 0.033, 0.32, 3.0], "600 K": [0.002, 0.02, 0.2, 1.9], "900 K": [0.0014, 0.014, 0.14, 1.4]}, "conductivity_over_relaxation_time_by_axis_1e18_per_ohm_m_s": {"a": {"300 K": [0.0019, 0.019, 0.19, 1.8], "600 K": [0.0012, 0.012, 0.12, 1.2], "900 K": [0.00092, 0.0092, 0.091, 0.89]}, "c": {"300 K": [0.0059, 0.059, 0.59, 5.5], "600 K": [0.0035, 0.035, 0.35, 3.3], "900 K": [0.0025, 0.025, 0.25, 2.4]}}, "fermi_level_below_the_valence_band_top_eV": {"300 K": [-0.18, -0.12, -0.06, 0.01], "600 K": [-0.42, -0.3, -0.19, -0.06], "900 K": [-0.68, -0.51, -0.33, -0.14]}, "conductivity_mass_in_electron_masses": {"300 K": [8.7, 8.7, 8.7, 9.4], "600 K": [14, 14, 14, 15], "900 K": [20, 20, 20, 20]}, "seebeck_mass_in_electron_masses": {"300 K": [11, 11, 11, 11], "600 K": [9.0, 9.0, 9.0, 8.7], "900 K": [7.8, 7.8, 7.8, 7.7]}, "highest_power_factor_over_relaxation_time_1e10_W_per_m_K2_s": {"300 K": 14, "600 K": 14, "900 K": 13}, "doping_at_that_power_factor_per_cm3": {"300 K": 1e+21, "600 K": 1e+21, "900 K": 1e+21}, "seebeck_coefficient_at_that_power_factor_microvolt_per_K": {"300 K": 219, "600 K": 272, "900 K": 306}, "gap_of_these_bands_eV": 4.83}, "structure": {"cell": {"a": 5.529, "c": 19.916}, "sites": [["Ba", "3a", 0, 0, 0], ["Ca", "6c", 0, 0, 0.2009], ["As", "6c", 0, 0, 0.4111], ["O", "6c", 0, 0, 0.3266], ["O", "18f", 0.0118, 0.4243, 0.227]], "relaxed_in": "r²SCAN", "starting_structure": "a calculated one, made by putting other elements into a structure from the Materials Project or the Crystallography Open Database and relaxing it with the learned potential PET-OMat"}, "ground_state": {"method": "r²SCAN", "program": "dft", "energy_above_hull_meV_per_atom": 19, "magnetic_order": "none"}, "notes_on_the_results": {"notes": ["The holes are so heavy that they may hop rather than move in bands, which the calculation assumes.", "The bands have a gap of 4.83 eV, against a gap of 4.84 eV without spin–orbit coupling.", "Within 0.3 eV of their top, the valence bands have maxima at the zone-boundary point k = (0, 0, 1.5) (one valley, shared by 2 bands), at the zone-boundary point k = (0.5, 0, 0.5) (3 valleys, 0.18 eV lower), at Γ (one valley, 0.20 eV lower) and at a point near k = (0.18, 0.13, 0.05) (6 valleys, 0.28 eV lower). Here k is in the reciprocal axes of the conventional cell. Valleys with a barrier of under 15 meV between them count as one.", "The highest power factor is sought among the dopings of 10¹⁷ to 10²¹ per cm³ that give the coefficient the carriers' own sign, and leave the Fermi level within 0.5 eV of the gap. At 300, 600 and 900 K it is still rising at one of those limits."]}, "run_times": {"this_property": ["r²SCAN+SOC single point with band energies, 3 runs (13 atoms, 4×4×4 k-mesh): from 8 s (bands at 43 k-points) to 18 s (bands at 82 k-points) on 16 vCPUs, summing to 36 s.", "BoltzTraP2, band interpolation and Boltzmann transport (13 atoms, 11 bands, 104 irreducible k-points): 7 s on 4 vCPUs (AMD EPYC).", "BoltzTraP2, band interpolation and search for valleys (13 atoms, 11 bands, 104 irreducible k-points): 2 s on 4 vCPUs (AMD EPYC).", "Together these used 10 vCPU-minutes."]}}